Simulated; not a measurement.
{"formula": "Sc3MgNi8", "space_group": "R3m", "property": "relaxed structure and formation energy", "method": {"name": "r²SCAN", "program": "dft", "known_error": "On alloys and other crystals with few anions or none in our tests, it missed measured formation enthalpies by 0.05 eV per atom and volumes by 1.5% on average. Its competing phases and elements may have used any of our builds. Put on one zero, their energies agreed within 0.13 meV per atom in nine of ten, but about one magnetic run in fifty ended in another state."}, "notes": ["A learned potential took the relaxation's first steps, and DFT finished it. No distortion of lower symmetry was looked for, except any that an order of spins or orbitals brings, so the crystal may be unstable against one.", "The hull is built from a list of measured and predicted phases of these elements, in the same method. Most of those were relaxed by a learned potential and then loosely by DFT, which in a few left the potential's cell as it was.", "In our tests the cohesive energies of 22 transition metals missed by 0.4 eV per atom on average, and a compound carries its elements' errors in proportion.", "The states at the Fermi level are averaged over about 0.1 eV.", "A label such as Sc1 counts that element's sites, in the structure's order.", "The formation energy is relative to hcp Sc (ferromagnetic in r²SCAN, unlike the real metal; the moments lower that metal by about 40 meV per Sc atom), hcp Mg and ferromagnetic fcc Ni.", "Our list of phases has no other structure of this formula, so none was compared."], "values": {"formation_energy_eV_per_atom": -0.433, "energy_above_hull_meV_per_atom": 1, "cohesive_energy_eV_per_atom": 4.68, "band_gap_eV": 0.0, "states_at_fermi_level_per_eV_per_atom": 0.58, "unenhanced_sommerfeld_coefficient_mJ_per_K2_per_mol_of_atoms": 1.38, "density_g_per_cm3": 6.59, "volume_Å3_per_atom": 13.21, "magnetic_order": "none", "dimensions_of_bonding": 3, "is_polar": true, "nearest_neighbours_Å": {"Ni–Ni": 2.39, "Sc–Ni": 2.77, "Mg–Ni": 2.81}, "neighbours": {"Sc1": "12 Ni (3 at 2.77, 3 at 2.81 and 6 at 2.87 Å), 3 Mg at 2.92 Å and 1 Sc at 3.00 Å", "Sc2": "12 Ni (6 at 2.81, 3 at 2.83 and 3 at 2.84 Å) and 4 Sc (3 at 2.99 and 1 at 3.00 Å)", "Sc3": "12 Ni (6 at 2.78, 3 at 2.84 and 3 at 2.90 Å), 1 Mg at 2.90 Å and 3 Sc at 2.99 Å", "Mg": "12 Ni (3 at 2.81, 3 at 2.82 and 6 at 2.84 Å) and 4 Sc (1 at 2.90 and 3 at 2.92 Å)", "Ni1": "6 Ni (3 at 2.41 and 3 at 2.42 Å), 3 Sc at 2.81 Å and 3 Mg at 2.82 Å [icosahedron]", "Ni2": "6 Ni (3 at 2.40 and 3 at 2.42 Å) and 6 Sc (3 at 2.83 and 3 at 2.84 Å) [icosahedron]", "Ni3": "6 Ni (1 at 2.40, 4 at 2.41 and 1 at 2.42 Å), 1 Mg at 2.81 Å and 5 Sc (2 at 2.81, 2 at 2.87 and 1 at 2.90 Å) [icosahedron]", "Ni4": "6 Ni (2 at 2.39, 1 at 2.41 and 3 at 2.42 Å), 4 Sc (1 at 2.77, 2 at 2.78 and 1 at 2.84 Å) and 2 Mg at 2.84 Å [icosahedron]"}, "lowest_mixture_of_other_formulas": [{"formula": "ScNi2", "space_group": "Fd-3m", "share_of_atoms": 0.5, "formation_energy_eV_per_atom": -0.488, "structure_is_from": "the Materials Project"}, {"formula": "ScMgNi4", "space_group": "F-43m", "share_of_atoms": 0.5, "formation_energy_eV_per_atom": -0.381, "structure_is_by_analogy": true}], "energy_above_that_mixture_meV_per_atom": 1}, "structure": {"cell": {"a": 4.819, "c": 23.647}, "sites": [["Sc", "3a", 0, 0, 0], ["Sc", "3a", 0, 0, 0.1269], ["Sc", "3a", 0, 0, 0.5066], ["Mg", "3a", 0, 0, 0.6293], ["Ni", "3a", 0, 0, 0.3153], ["Ni", "3a", 0, 0, 0.8155], ["Ni", "9b", 0.1669, 0.8331, 0.3992], ["Ni", "9b", 0.1677, 0.8323, 0.8987]], "relaxed_in": "r²SCAN", "before_relaxation": {"source": "a calculated one from the Alexandria database", "space_group": "R3m", "cell": {"a": 4.868, "c": 23.867}, "sites": [["Sc", "3a", 0, 0, 0], ["Sc", "3a", 0, 0, 0.127], ["Sc", "3a", 0, 0, 0.5064], ["Mg", "3a", 0, 0, 0.6291], ["Ni", "3a", 0, 0, 0.3152], ["Ni", "3a", 0, 0, 0.8153], ["Ni", "9b", 0.1668, 0.8332, 0.3992], ["Ni", "9b", 0.1676, 0.8324, 0.8985]]}}, "notes_on_the_results": {"notes": ["The relaxed crystal is itself among the listed phases, one from Alexandria.", "No lower state came from starting with parallel or opposed spins."]}, "run_times": {"relaxation_and_ground_state": ["The learned potential PET-OMat, first guess at the structure, which DFT may not use (12 atoms): 10 s on 4 vCPUs (AMD EPYC).", "r²SCAN single point, 10 runs (12 atoms): from 11 s (242 k-points, light settings) to 42 s (242 k-points, spin-polarised, light settings) on 4 vCPUs (AMD EPYC), summing to 5.5 min.", "r²SCAN single point, 2 runs (12 atoms, 242 k-points, spin-polarised, light settings): 20 to 32 s each on 16 vCPUs (AMD EPYC).", "r²SCAN relaxation (12 atoms, 256 k-points, 5 steps): 12 s on 16 vCPUs (AMD EPYC).", "r²SCAN single point with band energies (12 atoms, 256 k-points, bands at 154 k-points): 18 s on 16 vCPUs (AMD EPYC).", "Together these used 45 vCPU-minutes."]}}